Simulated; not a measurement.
{"material": "amorphous SiO₂/largely crystalline HfO₂ with an oxide layer of 50% Hg and 50% Sn", "family": "dipole layers between amorphous silica and largely crystalline hafnia", "design": {"dopant": "Hg", "codopant": "Sn", "share": 50}, "added_cations_1e14_per_cm2": {"Hg": 3.63, "Sn": 3.63}, "method": "Learned potentials made this structure. NEP89 quenched the two films, and PET-MAD relaxed them, and then, with every mass set to 25 u, melted the middle of the stack at 5000 K, held it at 3200 K for 4.5 ps, cooled it to 1400 K in 9 ps and then to 100 K, and relaxed it. r²SCAN at 500 eV (PAW, Γ point, dipole correction) then relaxed it for up to 12 steps, towards 0.12 eV/Å. Atoms tagged 0 stayed where the potentials put them, and those tagged 2 moved as one body. The undoped stacks' and crystalline oxides' values were calculated beforehand in the DFT code, with the same PAW files. A threshold shift is the vacuum step of a blank, which is the same stack with a layer of HfO₂, less this stack's.", "check_against_measurements": "This method missed its check: for six elements, differences between mean shifts were 0.32 V off, where 0.25 was allowed and predicting no change gives 0.44. That supports a large change's direction, and not its size. The other quantities are unchecked. No measured shift was compared for Hg. No measured shift was compared for Sn.", "limits": "There is no silicon channel, gate metal or fixed charge, and the layer was put at the interface by hand. The potentials have no explicit long-range electrostatics. PET-MAD's energies favour large dipoles more than r²SCAN's do, so it probably exaggerates differences between layers. The slab's free faces can set its gap. The melt's height is fixed by an assumed volume for each oxide, which the added thickness mostly repeats.", "note": "This is one small glass. Its step scatters from glass to glass by 0.6 to 1.2 V, depending on the layer, so only the mean of many is a prediction. A state's shares are as the DFT code divides it among the atoms, and another division would give other shares.", "zero_of_the_shifts": "The blank only adds HfO₂ to HfO₂, which should shift nothing, yet its vacuum step lies 0.26 ± 0.05 V from that of the stack with no layer, for an unknown cause. So the zero of these shifts is unsure by about that much, and those from the blank were mostly more negative than the measured ones.", "threshold_shift_of_all_cells_V": {"mean": -0.387, "standard_error": 0.074, "cells": 104, "mean_from_the_stack_with_no_layer": -0.126}, "r2SCAN": {"vacuum_step_hafnia_less_silica_eV": -0.929, "slab_gap_eV": 1.257, "highest_filled_state_shares": {"Si": 0.0, "O": 0.95, "Hf": 0.04, "Hg": 0.0, "Sn": 0.0}, "lowest_empty_state_shares": {"Si": 0.01, "O": 0.5, "Hf": 0.02, "Hg": 0.45, "Sn": 0.02}, "threshold_shift_V": -0.597, "largest_force_left_eV_per_angstrom": 1.104, "dopants": {"Hg": {"effective_coordination_number": 3.3, "oxygen_bond_angstrom": 2.192, "share_of_its_oxygens_on_Si": 0.36, "share_of_its_oxygens_on_Hf": 0.55}, "Sn": {"effective_coordination_number": 5.27, "oxygen_bond_angstrom": 2.057, "share_of_its_oxygens_on_Si": 0.29, "share_of_its_oxygens_on_Hf": 0.59}}, "Si_O_Si_bridges": 44, "oxygens_on_one_Si": 8, "O_O_bonds": 0}, "structure_from_the_learned_potentials": {"cell_angstrom": [10.5, 10.5, 29.0], "elements": "Si Si O O Si O Si O Si Si O O O O O O Si O O Si O O Si O O O O O Si O O O O Si O O Si Si O O Si O Si Si O O Si Si O O O O O O Si O O O O O O O Si O O Si O Si Si O O Si O O O Hf Hf O Hf Hf O Hf Hf O O O O O O Hf O O O O O O O O O Hf Hf O O O Hf Hf O O O Hf O O O O Hf O Hf O O Hf Hf O Hf Hf Hf Hf O O O O O Hf O Hf O O O O O Hf O O O Hf O O Hg O Sn O O O O O Sn Sn Hg Hg Hg O O O Sn O", "tags": "10101111000111100010000110110000000110011110001110101001110001100001000111221222111212212211122122212112111212222121112212112121112222112121112211111111111111111111", "positions_angstrom": [[9.907, 7.379, 12.234], [3.743, 7.962, 6.149], [7.135, 9.565, 13.054], [6.683, 7.696, 8.044], [7.786, 5.285, 12.688], [1.285, 7.815, 9.475], [5.836, 9.69, 12.113], [2.716, 5.617, 9.226], [7.82, 4.75, 7.202], [2.595, 2.684, 7.479], [5.491, 1.182, 6.316], [2.473, 1.162, 12.414], [4.513, 5.638, 12.233], [4.865, 0.303, 12.772], [6.07, 10.005, 10.52], [7.615, 5.301, 8.721], [2.109, 6.927, 8.459], [10.08, 1.79, 8.315], [6.162, 6.763, 10.463], [6.416, 6.373, 8.929], [4.412, 10.348, 8.278], [3.906, 3.559, 7.798], [4.159, 0.345, 6.741], [8.748, 9.995, 15.279], [6.293, 9.643, 15.651], [9.396, 4.462, 7.039], [6.754, 4.284, 11.836], [4.212, 1.282, 10.457], [6.806, 7.455, 6.433], [1.114, 6.364, 7.327], [6.284, 1.548, 8.812], [2.072, 2.208, 8.915], [2.573, 7.153, 5.297], [4.028, 4.717, 8.919], [5.128, 5.672, 8.266], [1.012, 6.988, 12.209], [10.428, 8.699, 9.461], [6.64, 1.864, 7.247], [7.368, 5.939, 6.177], [4.492, 2.913, 12.53], [0.968, 1.765, 12.54], [8.389, 4.366, 13.861], [7.302, 10.286, 14.544], [9.496, 8.738, 6.505], [3.752, 9.564, 5.849], [1.523, 3.654, 6.805], [3.988, 1.447, 12.052], [0.696, 1.372, 9.436], [4.621, 4.035, 10.238], [0.493, 5.216, 5.109], [6.82, 6.564, 13.03], [6.892, 3.44, 6.97], [9.043, 5.977, 11.897], [9.544, 8.254, 8.066], [1.056, 6.641, 5.735], [9.542, 7.882, 13.713], [9.683, 8.361, 10.88], [0.422, 1.836, 10.967], [3.296, 7.754, 7.714], [2.926, 1.389, 6.588], [8.011, 1.134, 6.849], [0.526, 10.232, 9.409], [5.124, 4.184, 11.767], [10.473, 7.84, 5.552], [5.292, 7.533, 5.817], [9.605, 1.288, 6.821], [10.063, 10.273, 6.439], [5.26, 0.508, 9.513], [0.107, 3.94, 6.101], [7.954, 8.522, 5.962], [10.096, 2.412, 5.713], [5.606, 6.828, 11.998], [3.653, 3.319, 17.863], [8.669, 2.416, 20.007], [1.959, 4.12, 22.074], [8.678, 0.619, 23.456], [7.244, 2.3, 18.495], [4.677, 7.625, 21.88], [3.432, 0.622, 23.465], [6.093, 2.371, 22.355], [5.911, 0.581, 18.426], [1.932, 9.344, 18.58], [1.885, 2.219, 18.328], [9.929, 4.124, 21.869], [0.637, 2.396, 20.122], [9.928, 0.622, 21.873], [4.728, 2.375, 23.832], [5.859, 9.29, 20.229], [4.678, 0.625, 21.877], [0.845, 5.872, 22.355], [3.146, 5.466, 16.371], [9.213, 2.51, 15.712], [0.758, 7.589, 18.294], [9.927, 7.623, 21.87], [1.958, 7.623, 22.075], [8.391, 0.653, 18.161], [9.976, 2.374, 23.829], [7.536, 9.372, 23.879], [7.535, 5.867, 23.884], [7.171, 9.449, 18.588], [6.093, 9.372, 22.357], [8.591, 6.058, 19.614], [1.283, 2.013, 16.346], [2.285, 2.372, 23.891], [9.827, 7.666, 19.724], [9.73, 0.66, 19.767], [5.728, 4.902, 18.014], [2.286, 9.372, 23.89], [8.57, 9.388, 20.056], [3.43, 7.622, 23.467], [7.207, 0.621, 22.064], [4.678, 4.129, 21.88], [1.958, 0.622, 22.077], [3.266, 5.73, 19.534], [0.845, 2.371, 22.359], [5.934, 2.557, 20.093], [7.473, 6.067, 17.93], [8.367, 4.087, 18.13], [9.977, 9.368, 23.83], [8.682, 7.618, 23.456], [9.828, 4.191, 19.672], [7.534, 2.369, 23.878], [4.399, 0.612, 19.738], [4.586, 7.552, 19.663], [0.844, 9.371, 22.358], [2.022, 5.997, 17.98], [7.208, 4.122, 22.065], [0.871, 4.218, 18.23], [6.117, 7.664, 18.264], [3.25, 7.799, 18.029], [7.204, 7.619, 22.072], [3.43, 4.121, 23.466], [9.976, 5.869, 23.826], [8.681, 4.119, 23.454], [5.7, 5.866, 20.327], [0.605, 0.509, 18.343], [4.727, 5.872, 23.841], [3.1, 0.501, 18.152], [2.284, 5.872, 23.886], [4.539, 4.131, 19.712], [0.51, 5.89, 20.272], [8.706, 8.131, 17.843], [4.729, 9.374, 23.836], [6.09, 5.869, 22.363], [6.36, 2.696, 16.695], [0.549, 6.358, 15.867], [1.179, 5.064, 12.594], [1.077, 3.223, 13.224], [7.349, 3.067, 14.992], [3.346, 9.318, 20.046], [0.644, 9.346, 20.242], [0.143, 0.828, 13.542], [4.996, 8.291, 12.222], [3.336, 2.358, 20.026], [4.712, 4.18, 16.424], [10.448, 0.752, 15.546], [2.284, 7.479, 15.03], [4.48, 8.761, 15.229], [10.353, 4.313, 15.763], [5.694, 4.265, 14.73], [7.119, 1.334, 14.148], [0.576, 9.33, 16.083], [9.547, 7.92, 15.802], [8.249, 6.352, 16.129]]}, "structure_after_r2SCAN": {"cell_angstrom": [10.5, 10.5, 29.0], "elements": "Si Si O O Si O Si O Si Si O O O O O O Si O O Si O O Si O O O O O Si O O O O Si O O Si Si O O Si O Si Si O O Si Si O O O O O O Si O O O O O O O Si O O Si O Si Si O O Si O O O Hf Hf O Hf Hf O Hf Hf O O O O O O Hf O O O O O O O O O Hf Hf O O O Hf Hf O O O Hf O O O O Hf O Hf O O Hf Hf O Hf Hf Hf Hf O O O O O Hf O Hf O O O O O Hf O O O Hf O O Hg O Sn O O O O O Sn Sn Hg Hg Hg O O O Sn O", "tags": "10101111000111100010000110110000000110011110001110101001110001100001000111221222111212212211122122212112111212222121112212112121112222112121112211111111111111111111", "positions_angstrom": [[9.888, 7.53, 12.073], [3.743, 7.962, 6.149], [7.05, 9.573, 12.984], [6.683, 7.696, 8.044], [7.806, 5.4, 12.508], [1.283, 7.812, 9.479], [5.719, 9.704, 12.09], [2.712, 5.619, 9.235], [7.82, 4.75, 7.202], [2.595, 2.684, 7.479], [5.491, 1.182, 6.316], [2.386, 1.197, 12.353], [4.468, 5.696, 12.169], [4.749, 0.309, 12.756], [5.992, 10.005, 10.515], [7.615, 5.301, 8.721], [2.109, 6.927, 8.459], [10.08, 1.79, 8.315], [6.139, 6.838, 10.434], [6.416, 6.373, 8.929], [4.412, 10.348, 8.278], [3.906, 3.559, 7.798], [4.159, 0.345, 6.741], [8.763, 10.158, 15.079], [6.344, 9.882, 15.552], [9.396, 4.462, 7.039], [6.763, 4.368, 11.711], [4.172, 1.306, 10.425], [6.806, 7.455, 6.433], [1.114, 6.364, 7.327], [6.284, 1.548, 8.812], [2.072, 2.208, 8.915], [2.573, 7.153, 5.297], [4.028, 4.717, 8.919], [5.128, 5.672, 8.266], [1.035, 7.216, 12.204], [10.467, 8.75, 9.377], [6.64, 1.864, 7.247], [7.368, 5.939, 6.177], [4.44, 2.925, 12.484], [0.919, 1.898, 12.402], [8.46, 4.472, 13.653], [7.315, 10.436, 14.349], [9.496, 8.738, 6.505], [3.752, 9.564, 5.849], [1.523, 3.654, 6.805], [3.913, 1.473, 12.006], [0.711, 1.382, 9.389], [4.612, 4.053, 10.248], [0.493, 5.216, 5.109], [6.839, 6.65, 12.912], [6.892, 3.44, 6.97], [9.087, 6.102, 11.751], [9.544, 8.254, 8.066], [1.056, 6.641, 5.735], [9.464, 8.141, 13.472], [9.665, 8.492, 10.766], [0.348, 1.882, 10.872], [3.296, 7.754, 7.714], [2.926, 1.389, 6.588], [8.011, 1.134, 6.849], [0.622, 10.246, 9.328], [5.118, 4.223, 11.787], [10.473, 7.84, 5.552], [5.292, 7.533, 5.817], [9.605, 1.288, 6.821], [10.063, 10.273, 6.439], [5.234, 0.53, 9.5], [0.107, 3.94, 6.101], [7.954, 8.522, 5.962], [10.096, 2.412, 5.713], [5.563, 6.877, 11.947], [3.262, 4.098, 17.21], [8.57, 2.783, 19.439], [1.88, 4.536, 21.444], [8.6, 1.034, 22.826], [7.119, 2.664, 17.955], [4.598, 8.04, 21.25], [3.353, 1.037, 22.835], [6.014, 2.786, 21.725], [5.748, 0.951, 17.88], [1.729, 9.762, 17.796], [1.777, 2.683, 17.744], [9.851, 4.539, 21.24], [0.557, 2.7, 19.46], [9.85, 1.038, 21.244], [4.649, 2.79, 23.202], [5.74, 9.698, 19.631], [4.599, 1.04, 21.248], [0.767, 6.287, 21.726], [3.103, 6.011, 15.511], [8.994, 2.633, 15.623], [0.775, 7.906, 17.794], [9.848, 8.038, 21.24], [1.879, 8.039, 21.445], [8.224, 1.004, 17.63], [9.897, 2.789, 23.2], [7.457, 9.788, 23.249], [7.457, 6.282, 23.254], [7.08, 9.84, 18.027], [6.014, 9.787, 21.728], [8.513, 6.433, 19.09], [1.252, 2.524, 15.747], [2.206, 2.787, 23.261], [9.766, 8.033, 19.164], [9.612, 1.023, 19.165], [5.518, 5.344, 17.349], [2.208, 9.787, 23.26], [8.471, 9.761, 19.503], [3.352, 8.037, 22.837], [7.129, 1.036, 21.434], [4.599, 4.544, 21.25], [1.879, 1.037, 21.447], [3.204, 6.319, 18.844], [0.766, 2.786, 21.729], [5.826, 3.055, 19.464], [7.296, 6.385, 17.466], [8.145, 4.469, 17.618], [9.898, 9.783, 23.2], [8.603, 8.033, 22.826], [9.654, 4.592, 19.115], [7.456, 2.784, 23.249], [4.238, 0.96, 19.141], [4.49, 7.96, 19.114], [0.765, 9.786, 21.728], [1.852, 6.255, 17.334], [7.129, 4.537, 21.435], [0.651, 4.604, 17.645], [5.998, 8.059, 17.705], [3.169, 8.317, 17.047], [7.126, 8.035, 21.442], [3.352, 4.536, 22.836], [9.898, 6.284, 23.197], [8.602, 4.534, 22.825], [5.66, 6.275, 19.666], [0.317, 0.876, 17.474], [4.649, 6.288, 23.212], [2.901, 0.954, 17.544], [2.206, 6.287, 23.256], [4.431, 4.604, 19.096], [0.451, 6.241, 19.641], [8.691, 8.492, 17.36], [4.651, 9.789, 23.206], [6.012, 6.284, 21.733], [6.045, 3.033, 16.236], [0.395, 6.576, 15.552], [1.266, 5.241, 12.345], [1.145, 3.401, 12.95], [7.271, 3.19, 14.656], [3.22, 9.63, 19.26], [0.552, 9.842, 19.534], [-0.019, 1.091, 13.408], [4.889, 8.304, 12.236], [3.271, 2.811, 19.305], [4.571, 4.584, 15.742], [10.356, 1.048, 15.401], [2.079, 7.79, 14.429], [4.551, 8.966, 15.78], [10.329, 4.435, 15.256], [5.702, 4.449, 14.148], [7.104, 1.441, 13.84], [0.769, 9.519, 15.629], [9.475, 8.13, 15.464], [8.036, 6.695, 15.691]]}, "run_times": ["melt and quench of 2 cells with the learned potential PET-MAD, 64 runs (164 atoms): 2,399 to 5,592 s each on 4 vCPUs (AMD EPYC, Intel Xeon).", "r²SCAN relaxation, 123 runs (164 atoms): 128 to 1,615 s each on 16 vCPUs (AMD EPYC, Intel Xeon).", "HSE06 single point, 4 runs (164 atoms): 412 to 1,012 s each on 16 vCPUs (AMD EPYC, Intel Xeon)."]}